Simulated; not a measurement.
{"formula": "MgGaSn2", "space_group": "P4/mmm", "property": "optical response and colour of a metal", "method": {"name": "r²SCAN", "program": "dft", "known_error": "In our tests on 21 metals, its reflectance near 633 nm missed the measured one by 4 percentage points in the median, but by 19 to 28 in copper, TiN and AuAl₂, and in an earlier test by 38 in VN."}, "notes": ["The spectrum is that of independent particles, without local fields or spin–orbit coupling. The free electrons' damping isn't calculated, but taken as 0.1 eV. The transitions between bands are smeared by 0.1 eV, and their lifetimes, which would smooth peaks and dips, are left out.", "A reflectance is a flat surface's at normal incidence, and the colour is that of its mirror reflection in daylight. They and ε are means over polarisations. The film is free-standing and has that mean ε, and the sunlight is AM1.5G. The sphere is far smaller than the wavelength, and a value for a range is a mean over photon energy.", "The lowest plasmon is taken as the first energy at which ε₁ rises through zero with an ε₂ under 2, or under 5 if that zero is sharp. The strongest peak of energy loss can lie far higher. Over 8 eV ε₁ often grazes zero, so the plasmon can be many eV wide, and another zero could have counted. Its energy hasn't been tested against measurement.", "The remaining notes are on the crystal's structure and ground state.", "r²SCAN puts grey tin, the reference for Sn, about 0.1 eV per atom too far below white tin, the metal (against the real difference in Mehl et al., arXiv:2010.07168). So a metal's formation energy can be about 0.1 eV too high for each Sn atom, as our fit to measured intermetallics also finds, with a wide scatter. That changes its energy above the hull only where elemental Sn is a competing phase."], "structure": {"cell": {"a": 4.642, "c": 4.286}, "sites": [["Mg", "1a", 0, 0, 0], ["Ga", "1c", 0.5, 0.5, 0], ["Sn", "2e", 0, 0.5, 0.5]], "relaxed_in": "r²SCAN", "starting_structure": "a calculated one from the Alexandria database"}, "values": {"unscreened_plasma_energy_of_free_electrons_eV": 9.29, "least_unscreened_plasma_energy_over_polarisations_eV": 8.46, "polarisation_of_plasmon_and_onset": "across c", "lowest_plasmon_eV": 13.2, "interband_onset_eV": null, "reflectance_percent": {"450 nm": 82, "550 nm": 82, "633 nm": 85, "650 nm": 86}, "permittivity_at_633_nm": {"ε1": -34, "ε2": 19}, "interband_ε2": {"0.5 eV": 145, "0.75 eV": 89, "1 eV": 71, "1.25 eV": 50, "1.5 eV": 29, "2 eV": 17, "3 eV": 9.6, "5 eV": 2.0}, "plasmonic_quality_−ε1/ε2_at_633_nm": 1.8, "colour_CIELAB": {"L*": 93, "a*": 2, "b*": 0, "C*": 2}, "sunlight_absorbed_by_an_opaque_piece_percent": 13, "daylight_through_a_10_nm_film_percent": 14, "width_of_hyperbolic_range_eV": 0.0, "absorption_of_a_small_sphere_in_water_um2_per_um3": {"400 to 700 nm": 5.6, "700 to 1350 nm": 1.1}, "mean_interband_ε2_from_800_to_2500_nm": 70}, "ground_state": {"method": "r²SCAN", "program": "dft", "energy_above_hull_meV_per_atom": 174, "magnetic_order": "none"}, "notes_on_the_results": {"notes": ["The free electrons' plasma energy is 9.29 eV (9.7 across c and 8.5 along c). The plasmon is given for light polarised across c, where the crystal conducts best. With the transitions between bands, the lowest plasmon lies at 13.20 eV, where that polarisation's ε₁ rises through zero and ε₂, with the free electrons' part, is 0.10.", "For light polarised across c, the ε₂ of the transitions between bands is already over 1 at 0.3 eV, the lowest energy that is looked at, so no onset is given. A clear window, in which it stays under 1 just above the plasmon, is looked for only where the plasmon lies under 5 eV.", "At 633 nm, depending on the polarisation, it reflects 88% across c and 81% along c, a contrast of 7 points.", "The absorption of a small sphere of it in water has no strong, clear peak between 0.5 and 5 eV, but rises to 52 μm² per μm³ by 5 eV. The sphere's plasmon needs ε₁ near −3.5 and a small ε₂."]}, "run_times": {"this_property": ["r²SCAN single point with independent-particle optics (4 atoms, 640 k-points, 320-point k-mesh for the optics, 54 bands, k·p interpolation between the k-points): 48 s on 4 vCPUs (AMD EPYC)."]}}